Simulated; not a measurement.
{"formula": "Ba2AsF7", "space_group": "C2/c", "property": "band gap", "method": {"name": "HSE06, without phonons or spin–orbit coupling, but for the values that name the coupling", "program": "dft"}, "notes": ["HSE06's band edges were sought on its k-mesh, at points where the ground state's bands lie at or near their edges, and where its own levels pointed to a narrower gap. So a place that symmetry doesn't fix is usually taken from those bands, and is only rough.", "Coordinates of k are in the reciprocal axes of the conventional cell."], "values": {"band_gap_eV": 6.98, "gap_type": "indirect", "valence_top_at": "Γ", "conduction_bottom_at": "zone-boundary point k = (0.5, 0.5, 0)", "least_direct_gap_eV": 7.03, "least_direct_gap_at": "near k = (0, 0.38, 0)", "band_gap_with_spin_orbit_eV": 6.97}, "structure": {"cell": {"a": 13.875, "b": 7.133, "c": 8.829, "beta": 129.64}, "sites": [["Ba", "8f", 0.1944, 0.0449, 0.1006], ["As", "4e", 0, 0.3895, 0.25], ["F", "4e", 0, 0.1363, 0.25], ["F", "8f", 0.0886, 0.344, 0.1452], ["F", "8f", 0.1661, 0.3507, 0.5078], ["F", "8f", 0.1542, 0.1754, 0.7921]], "relaxed_in": "r²SCAN", "starting_structure": "a calculated one from the Alexandria database"}, "ground_state": {"method": "r²SCAN", "program": "dft", "energy_above_hull_meV_per_atom": 50, "band_gap_eV": 5.99, "magnetic_order": "none"}, "notes_on_the_results": {"notes": ["The gap with spin–orbit coupling is HSE06's, less the 0.01 eV that the coupling takes from the gap in r²SCAN on this structure."], "on_the_method": {"known_error": "In our tests on 19 halides to which it gave over 6 eV, HSE06 was 2 eV narrower than the measured gap on average."}}, "run_times": {"this_property": ["HSE06 single point with band energies (20 atoms, 3×3×3 k-mesh, bands at 6 k-points): 32 s on 16 vCPUs (AMD EPYC).", "r²SCAN+SOC single point with band energies (20 atoms, 36 k-points, with a search for the band edges over many further k-points): 22 s on 16 vCPUs (AMD EPYC).", "Together these used 14 vCPU-minutes.", "Of these, the runs added for a study of the band edges with spin–orbit coupling (methods run: r²SCAN+SOC) used 5.9 vCPU-minutes.", "A calculation may also rest on runs that weren't added for it."]}}